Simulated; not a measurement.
{"formula": "CaPtGe", "space_group": "P2_1/c", "property": "Bader charges", "method": {"name": "r²SCAN, with Bader's analysis of the density", "program": "our DFT code", "known_error": "In our tests on over 100 crystals, our DFT code's and VASP's mean charges of an element differed by 0.01 e in the median, and by about 0.3 e at most, in perchlorates, where our DFT code's match a calculation with all the electrons."}, "notes": ["A Bader charge is not an oxidation state: in a salt it's usually smaller, and in an alloy it also counts how the atoms share the space.", "Our own script averages the atoms' charges, and gives any maximum of the density on a bond between two like atoms of a non-metal or metalloid to those atoms.", "Electrons between the atoms, as in an electride, count as an atom's unless the density has a maximum there.", "The values leave out spin–orbit coupling."], "values": {"mean_charges_e": {"Ca": 1.43, "Pt": -1.28, "Ge": -0.15}, "mean_basin_volumes_Å3": {"Ca": 13.8, "Pt": 27.8, "Ge": 20.7}}, "structure": {"cell": {"a": 6.054, "b": 5.937, "c": 7.863, "beta": 118.13}, "sites": [["Ca", "4e", 0.2068, 0.132, 0.3871], ["Pt", "4e", 0.3781, 0.6015, 0.3096], ["Ge", "4e", 0.2277, 0.6261, 0.5507]], "relaxed_in": "r²SCAN", "starting_structure": "a calculated one from the Alexandria database"}, "ground_state": {"method": "r²SCAN", "program": "our DFT code", "energy_above_hull_meV_per_atom": 7, "magnetic_order": "none"}, "notes_on_the_results": {"notes": ["The remaining notes are on the crystal's structure and ground state.", "The crystal lies 7 meV per atom above another structure of this formula, a measured one (COD 1527356) in space group Pnma."]}, "run_times": {"this_property": ["Our DFT code, r²SCAN single point with Bader charges (12 atoms, 392 k-points): 21 s on 16 vCPUs (Intel Xeon)."]}}